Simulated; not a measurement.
{"formula": "RuAsP", "space_group": "Pmn2_1", "property": "point defect", "of": {"defect": "P vacancy"}, "method": {"name": "HSE06 supercell at one k-point, with the atoms held where r²SCAN left them after a search in PBEsol, and corrected for its size", "program": "VASP 6.6.1, with our DFT code for the band gap and the permittivities, our DFT code for the step to the valence-band top, and pydefect 0.10.1 for the correction", "known_error": "This sort of defect wasn't checked systematically, but donors' levels deeper than 0.1 eV were 0.3 eV from measured ones on average, and anion vacancies' 0.5 eV. Any check of this hybrid's levels against measurement, here or in the notes, used r²SCAN's step from the supercell's highest filled level to the valence-band top. None was repeated with the hybrid's own step, which is used here. That step is calculated in our DFT code, and is taken to be the same in VASP."}, "notes": ["Charges from +3 to −3 were calculated, in a supercell of 48 atoms whose images lie 10.0 Å apart. There, at one mean-value k-point, away from Γ, VASP relaxed 17 defect structures with PBEsol, and then, with r²SCAN, the best at each charge that the defect held. A relaxation stops, often at its first step in the second functional, once it is predicted to gain under 4 meV more in the first or 8 meV in the second, and that gain is counted. One that runs out of steps may have up to 50 meV left. The size correction (after Kumagai and Oba) uses a static permittivity of 28 to 34 by axis."], "caution": "Some of these results are doubtful; see the notes after them.", "structure": {"cell": {"a": 2.946, "b": 6.063, "c": 5.273}, "sites": [["Ru", "2a", 0, 0.236, 0], ["As", "2a", 0, 0.6229, 0.1542], ["P", "2a", 0, 0.8838, 0.8204]], "relaxed_in": "r²SCAN", "starting_structure": "a calculated one from the Open Quantum Materials Database"}, "values": {"host_band_gap_eV": 1.0, "stable_charges": null, "transition_levels": [{"charges": "-1/-2", "above_valence_band_eV": 0.86, "below_conduction_band_eV": 0.14}]}, "ground_state": {"method": "r²SCAN", "program": "our DFT code", "energy_above_hull_meV_per_atom": 6, "magnetic_order": "none"}, "notes_on_the_results": {"notes": ["VASP then ran HSE06 on six of the defect's structures and on the perfect cell, with the atoms held. Those are the states that were stable in r²SCAN or might become so, and the hybrid hasn't tested any other charge. The valence-band top is the perfect cell's highest level, moved by HSE06's own step from its k-point to the true top, and the gap of 1.0 eV is HSE06's by our DFT code. The step from the perfect cell's highest filled level to the valence-band top is 0.39 eV, by two HSE06 runs in our DFT code on r²SCAN's structures: the perfect supercell at its one k-point, and the crystal's own cell on a k-mesh. Having only one k-point shifts that level, usually downwards through the exact exchange, and counting the step from it cancels that error.", "A carrier is widely spread in the hybrid. In so small a cell its exchange with itself and the size correction then make its level too deep, so that isn't settled.", "A charge of +2 isn't counted, since its last carriers are probably the band's own, which only so small a cell holds near the defect.", "As the Fermi level rises through the gap, the defect's charge seems to go from +2 to −1, then −2. (+2/−1) isn't settled, and came out 0.24 eV above the valence-band top and 0.76 eV below the conduction-band bottom. It takes more than one electron at once (negative U), and there the charge +1 lies 0.32 eV higher and 0 lies 0.09 eV higher. (−1/−2) lies 0.86 eV above the valence-band top and 0.14 eV below the conduction-band bottom.", "At a charge of +2, with one unpaired electron and 33% of the atoms' spin on two Ru, its 3 nearest Ru (at first 2.35 Å away) move about 0.15 Å outwards, and its nearest As (at first 2.37 Å away) moves about 0.35 Å outwards. At a charge of −1, its 3 nearest Ru (at first 2.35 Å away) move about 0.1 Å outwards, and its nearest As (at first 2.37 Å away) moves about 0.4 Å inwards. At a charge of −2, with one unpaired electron and 41% of the atoms' spin on two Ru, its 3 nearest Ru (at first 2.35 Å away) move about 0.1 Å outwards, and its nearest As (at first 2.37 Å away) moves about 0.5 Å inwards.", "At a charge of +2 a carrier has a wide orbital, which in so small a cell gains up to 0.17 eV too much by exchange with itself, so it may be bound that much less.", "That near the valence-band top, and at so high a charge, (+2/−1) may not lie in the gap at all, given the error of the correction for the cell's size. That near the conduction-band bottom, and at so high a charge, (−1/−2) may not lie in the gap at all, given the error of the correction for the cell's size.", "The remaining notes are on the crystal's structure and ground state.", "In r²SCAN, a gap as narrow as this crystal's is often half the real one, or less."]}, "run_times": {"this_property": ["Our DFT code, r²SCAN single point (6 atoms, 108 k-points): 7 s on 4 vCPUs (Intel Xeon).", "Our DFT code, HSE06 single point with band energies (6 atoms, 225 k-points, bands at 7 k-points): 1.9 min on 16 vCPUs (Intel Xeon).", "Our DFT code, r²SCAN single point with band energies (6 atoms, 250 k-points, bands at 4 k-points): 13 s on 4 vCPUs (Intel Xeon).", "Our DFT code, r²SCAN DFPT Γ-point phonons, permittivity and Born charges with their ground state (6 atoms, 240 k-points, further k-points of its own for the field's response): 24 s on 16 vCPUs (AMD EPYC).", "pydefect, finite-size charge corrections, 26 runs: 2 to 3 s each on 4 vCPUs, summing to 58 s.", "Our DFT code, HSE06 single point of the perfect supercell for the step to the valence-band top (48 atoms, 1 k-point): 27 s on 16 vCPUs (Intel Xeon).", "Our DFT code, HSE06 single point with band edges for the step to the valence-band top (6 atoms, 180 k-points): 40 s on 16 vCPUs (Intel Xeon).", "Its runs, timed or not, include those on the perfect crystal, and the semilocal search for the defect's structures."]}}